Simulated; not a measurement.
{"formula": "Li4V3(CO3)6", "space_group": "P-1", "property": "orbital make-up of the electronic states", "method": {"name": "r²SCAN+U (U = 1 eV on V), with Löwdin's projections of the states", "program": "our DFT code", "known_error": "In our tests on eleven compounds of Cr to Ni, VASP's U, which acts on other orbitals than our DFT code's, gave the d states 1 to 9 points more of the valence edge, in one made the lowest empty state another band's, and moved the d states' centre up by up to 0.4 eV and the anion's p down by up to 0.6 in the five where those were compared, while another choice of orbitals often changes a share by 10 to 60% of itself."}, "notes": ["Our DFT code projects the states on free atoms' orbitals, made orthogonal by Löwdin's method, and our own script averages over energy, so counts and shares are approximate.", "A shell's centre is the mean energy of the middle 80% of its filled states, over all its element's atoms, and its marks are the means around their 10% and 90% points. Its count includes its share of the bonds, so a formally empty shell has one too.", "What a shell has below the lowest energy that is counted, as in the 2s bands of N, O and F, is left out, so its count can be short.", "Energies are from the Fermi level, and states are counted down to −12 eV. A shell may have gaps between its marks, so its centre is a mean and needn't be a level. Weight in a distant band can pull a mark far out, and the centre too.", "The U lowers the filled states of the shell that it acts on and raises the empty ones, so these figures depend on its size.", "Densities of states are of both spins, and are converged to about 5%, except beside narrow peaks and in dips. Those at the Fermi level are averaged over about 0.1 eV, so beside a steep edge they take in its tail.", "The rest of the states lies in shells that aren't named, such as most elements' outer s, or in no orbital, as between the atoms. Most metals' empty p shells aren't projected on, so their neighbours' counts and shares take in part of that weight.", "The remaining notes are on the crystal's structure and ground state.", "r²SCAN+U can choose the wrong magnetic order, or give one to a crystal that really has none."], "caution": "The crystal's structure or ground state is in some doubt; see the notes after the results.", "structure": {"cell": {"a": 4.741, "b": 5.521, "c": 13.349, "alpha": 109.69, "beta": 92.38, "gamma": 109.68}, "sites": [["Li", "2i", 0.2806, 0.4985, 0.8852], ["Li", "2i", 0.3271, 0.7758, 0.4249], ["V", "1a", 0, 0, 0], ["V", "2i", 0.3417, 0.6983, 0.6692], ["C", "2i", 0.1394, 0.2131, 0.4511], ["C", "2i", 0.1936, 0.4248, 0.2185], ["C", "2i", 0.4629, 0.8694, 0.1064], ["O", "2i", 0.0849, 0.3325, 0.5452], ["O", "2i", 0.0717, 0.5682, 0.7759], ["O", "2i", 0.051, 0.8686, 0.6333], ["O", "2i", 0.2667, 0.7907, 0.0203], ["O", "2i", 0.2764, 0.156, 0.9056], ["O", "2i", 0.2735, 0.3387, 0.1255], ["O", "2i", 0.3973, 0.1745, 0.4446], ["O", "2i", 0.4002, -0.0386, 0.1994], ["O", "2i", 0.3862, 0.5075, 0.3043]], "relaxed_in": "r²SCAN+U (U = 1 eV on V)", "starting_structure": "a calculated one from the Materials Project"}, "values": {"filled_shells": {"V 3d": {"electrons_per_atom": 3.2, "centre_eV": -2.51, "lower_mark_eV": -7.8, "upper_mark_eV": -0.5}, "C 2p": {"electrons_per_atom": 1.4, "centre_eV": -8.73, "lower_mark_eV": -9.5, "upper_mark_eV": -7.3}, "O 2p": {"electrons_per_atom": 4.8, "centre_eV": -5.91, "lower_mark_eV": -9.9, "upper_mark_eV": -3.3}}, "states_at_the_fermi_level_per_eV_per_atom": 0.19, "mean_states_per_eV_per_atom_in_ranges_from_the_fermi_level": {"−1.5 to 0 eV": 0.11, "−0.3 to 0 eV": 0.11, "0 to 0.3 eV": 0.21, "0 to 1.5 eV": 0.043}, "shares_at_the_fermi_level_percent": {"V 3d": 86, "O 2p": 10, "C 2p": 3, "the rest": 1}, "states_at_the_fermi_level_per_eV_per_atom_of_its_element": {"V 3d": 1.72, "C 2p": 0.031, "O 2p": 0.032}}, "ground_state": {"method": "r²SCAN+U", "program": "our DFT code", "energy_above_hull_meV_per_atom": 36, "magnetic_order": "ferromagnetic", "kind_of_order_is_decided_in_this_method": false}, "notes_on_the_results": {"notes": ["Within 1.5 eV of the Fermi level the density of states, per eV and atom and averaged over about 0.1 eV, is highest (0.52) at −1.00 eV. It stays above half of that from −1.08 to −0.88 eV. Unaveraged, it is under 0.002, as in a gap or a very light band, from about +0.28 to +1.58 eV.", "The remaining notes are on the crystal's structure and ground state.", "The crystal's relaxation moved far from the starting structure.", "The magnetic order is undecided, since the lowest states are too close to rank with confidence.", "The electrons with a U may settle in several states, and this is the lowest that a search found in this cell.", "The ground state's Fermi level lies about 0.2 eV above a gap of about 0.7 eV, with 1 electron between them for every 31 atoms, and about 0.3 eV below a gap of about 1.3 eV, with 2 holes between them for every 31 atoms.", "The crystal comes out as a metal with its U, which suits insulators: a U favours moments, and an order of charges or orbitals that would open a gap can be missed."]}, "run_times": {"this_property": ["Our DFT code, r²SCAN+U single point with density of states (31 atoms, 168 k-points, 1,170-point k-mesh for the density of states, spin-polarised): 8.8 min on 16 vCPUs (Intel Xeon)."]}}